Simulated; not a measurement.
{"formula": "BaCaPd2Ga2", "space_group": "P-3m1", "property": "orbital make-up of the electronic states", "method": {"name": "r²SCAN, with Löwdin's projections of the states", "program": "our DFT code", "known_error": "In our tests on 61 crystals, our DFT code and VASP agreed within 0.05 eV on a centre and 1 point on a share nine times in ten, but another choice of orbitals often changes a share by 10 to 60% of itself, and typically moves a centre by 0.1 eV, or by 0.3 for an early metal's d and 0.7 for a metal's p."}, "notes": ["Our DFT code projects the states on free atoms' orbitals, made orthogonal by Löwdin's method, and our own script averages over energy, so counts and shares are approximate.", "A shell's centre is the mean energy of the middle 80% of its filled states, over all its element's atoms, and its marks are the means around their 10% and 90% points. Its count includes its share of the bonds, so a formally empty shell has one too.", "Energies are from the Fermi level, and states are counted down to −12 eV, or −17 for Ba 5p, Ga 4s and Ga 4p. A shell may have gaps between its marks, so its centre is a mean and needn't be a level. Weight in a distant band can pull a mark far out, and the centre too.", "Densities of states are of both spins, and are converged to about 5%, except beside narrow peaks and in dips. Those at the Fermi level are averaged over about 0.1 eV, so beside a steep edge they take in its tail.", "The rest of the states lies in shells that aren't named, such as most elements' outer s, or in no orbital, as between the atoms. Most metals' empty p shells aren't projected on, so their neighbours' counts and shares take in part of that weight.", "The empty d shells of Ba and Ca are projected on for the shares, and not for the counts.", "The d shells of Ba and Ca are wide enough to take in part of the neighbours' states, so their weight at the Fermi level can be too high.", "These states are calculated without spin–orbit coupling, which would split Ba 5p."], "values": {"filled_shells": {"Ba 5p": {"electrons_per_atom": 6.0, "centre_eV": -13.83, "lower_mark_eV": -14.1, "upper_mark_eV": -13.5}, "Pd 4d": {"electrons_per_atom": 9.4, "centre_eV": -3.11, "lower_mark_eV": -3.9, "upper_mark_eV": -2.3}, "Ga 4s": {"electrons_per_atom": 1.5, "centre_eV": -6.21, "lower_mark_eV": -7.3, "upper_mark_eV": -1.7}, "Ga 4p": {"electrons_per_atom": 2.4, "centre_eV": -2.12, "lower_mark_eV": -4.2, "upper_mark_eV": -0.2}}, "states_at_the_fermi_level_per_eV_per_atom": 0.49, "mean_states_per_eV_per_atom_in_ranges_from_the_fermi_level": {"−1.5 to 0 eV": 0.41, "−0.3 to 0 eV": 0.58, "0 to 0.3 eV": 0.67, "0 to 1.5 eV": 0.61}, "shares_at_the_fermi_level_percent": {"Ga 4p": 49, "Ba 5d": 17, "Pd 4d": 11, "Ca 3d": 11, "Ga 4s": 3, "the rest": 9}, "states_at_the_fermi_level_per_eV_per_atom_of_its_element": {"Ba 5d": 0.5, "Ca 3d": 0.31, "Pd 4d": 0.16, "Ga 4s": 0.045, "Ga 4p": 0.72}}, "structure": {"cell": {"a": 4.449, "c": 8.323}, "sites": [["Ba", "1a", 0, 0, 0], ["Ca", "1b", 0, 0, 0.5], ["Pd", "2d", "1/3", "2/3", 0.2944], ["Ga", "2d", "1/3", "2/3", 0.7074]], "relaxed_in": "r²SCAN", "starting_structure": "a calculated one from the Alexandria database"}, "ground_state": {"method": "r²SCAN", "program": "our DFT code", "energy_above_hull_meV_per_atom": 55, "magnetic_order": "none"}, "notes_on_the_results": {"notes": ["Within 1.5 eV of the Fermi level the density of states, per eV and atom and averaged over about 0.1 eV, is highest (0.83) at +0.30 eV. It stays above half of that from −0.58 to +1.28 eV. Within 1.5 eV of the Fermi level it is lowest (0.24) at the upper end of that range."]}, "run_times": {"this_property": ["Our DFT code, r²SCAN single point with density of states, 2 runs (6 atoms, 405 k-points, 2,312-point k-mesh for the density of states): 12 to 13 s each on 16 vCPUs (AMD EPYC).", "Of these, the runs added for the analysis of the shells (methods run: r²SCAN) used 3.2 vCPU-minutes.", "Of these, the runs added for the analysis of the Fermi level (methods run: r²SCAN) used 3.5 vCPU-minutes.", "A calculation may also rest on runs that weren't added for it."]}}